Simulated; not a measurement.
{"formula": "BiAl2S4", "space_group": "P4/nnc", "property": "point defect", "of": {"defect": "Cl on S's site"}, "method": {"name": "HSE06 supercell at one k-point, with the atoms held where r²SCAN left them after a search in PBEsol, and corrected for its size", "program": "VASP 6.6.1, with our DFT code for the band gap and the permittivities, and pydefect 0.10.1 for the correction", "known_error": "Twenty donors' levels were 0.13 eV from measured ones on average, but the eight deeper than 0.1 eV were 0.3 off and the worst 1.2."}, "notes": ["Charges from +1 to −1 were calculated, in a supercell of 56 atoms whose images lie 10.8 Å apart. There, at one mean-value k-point, away from Γ, VASP relaxed ten defect structures with PBEsol, and then, with r²SCAN, the best at each charge that the defect held. A relaxation stops, often at its first step in the second functional, once it is predicted to gain under 4 meV more in the first or 8 meV in the second, and that gain is counted. One that runs out of steps may have up to 50 meV left. The size correction (after Kumagai and Oba) uses a static permittivity of 7.6 to 15.8 by axis.", "Only the nearest neighbours are listed, so longer bonds may be left out.", "In such a compound of Bi, HSE06's gap may be too wide as well as too narrow, and the levels' depths err with it.", "The remaining notes are on the crystal's structure and ground state.", "Without spin–orbit coupling, the gap in r²SCAN of a compound of Pb, Bi or Po can be far wider than the real one, as it is in PbTe and Bi₂Te₃.", "With spin–orbit coupling a gap in r²SCAN is usually too narrow, so it needn't be nearer the real one than the gap without."], "values": {"host_band_gap_eV": 3.38, "stable_charges": [1, -1], "further_charges_may_be_stable": true, "transition_levels": [{"charges": "+1/-1", "above_valence_band_eV": 2.49, "below_conduction_band_eV": 0.89}]}, "structure": {"origin_choice": 2, "cell": {"a": 7.621, "c": 11.944}, "sites": [["Bi", "4e", 0.25, 0.25, 0.1188], ["Al", "4c", 0.25, 0.75, 0.75], ["Al", "4d", 0.25, 0.75, 0], ["S", "16k", 0.0895, 0.5944, 0.6251]], "relaxed_in": "r²SCAN", "starting_structure": "a calculated one from the Materials Project"}, "ground_state": {"method": "r²SCAN", "program": "our DFT code", "energy_above_hull_meV_per_atom": 0, "magnetic_order": "none"}, "notes_on_the_results": {"notes": ["VASP then ran HSE06 on three of the defect's structures and on the perfect cell, with the atoms held. Those are the states that were stable in r²SCAN or might become so, and the hybrid hasn't tested any other charge. The valence-band top is the perfect cell's highest level, moved by r²SCAN's step from its k-point to the true top, and the gap of 3.4 eV is HSE06's by our DFT code. These values leave out spin–orbit coupling, which narrows the ground state's gap by 0.96 eV.", "As the Fermi level rises through the gap, the defect's charge goes from +1 to −1. (+1/−1) lies 2.49 eV above the valence-band top and 0.89 eV below the conduction-band bottom. It takes more than one electron at once, but there the charge 0 lies 0.09 eV higher, so near that a negative U isn't shown.", "Counting from the valence-band top, the study from r²SCAN's energies, in the same gap, has (+1/−1) at 2.51 eV.", "At a charge of +1, it has 2 Al at 2.33 Å, where S had 2 Al at 2.27 Å. At a charge of −1, it has 2 Al at 2.21 to 2.66 Å, where S had 2 Al at 2.27 Å, and lies 1.2 Å off the site."]}, "run_times": {"this_property": ["Our DFT code, r²SCAN single point (28 atoms, 18 k-points): 14 s on 4 vCPUs (AMD EPYC).", "Our DFT code, HSE06 single point with band energies (28 atoms, 18 k-points, bands at 4 k-points): 2.2 min on 32 vCPUs (AMD EPYC).", "Our DFT code, r²SCAN single point with band energies (28 atoms, 32 k-points, bands at 4 k-points): 23 s on 4 vCPUs (AMD EPYC).", "Our DFT code, r²SCAN DFPT Γ-point phonons, permittivity and Born charges with their ground state (28 atoms, 18 k-points, further k-points of its own for the field's response): 62 s on 16 vCPUs (AMD EPYC).", "pydefect, finite-size charge corrections, 11 runs: 2 to 3 s each on 4 vCPUs (AMD EPYC), summing to 26 s.", "Its runs, timed or not, include those on the perfect crystal, and the semilocal search for the defect's structures."]}}